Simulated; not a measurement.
{"formula": "Rb3Tl2I5", "space_group": "C2/m", "property": "point defect", "of": {"defect": "Rb vacancy", "site": ["Rb", "4i", 0.2038, 0, 0.7958]}, "method": {"name": "r²SCAN+rVV10 supercell at one k-point, searched from several starting structures in PBEsol, corrected for its size, and set against HSE06's band edges", "program": "VASP 6.6.1, with our DFT code for the band edges and the permittivity, and pydefect 0.10.1 for the correction", "known_error": "This sort of defect wasn't checked systematically, but donors' levels deeper than 0.1 eV were 0.4 eV from measured ones on average, and anion vacancies' 0.6 eV, and localised holes were up to 0.8 eV too deep; formation energies were 0.5 eV off for Schottky and Frenkel pairs, nearly all in halides, and a like calculation of neutral oxygen vacancies was 0.8 eV off."}, "notes": ["In such a compound of Tl, HSE06's gap may be too wide as well as too narrow, and the levels' depths err with it. The edges' error also passes into the formation energies of charged states, and of those with a shallow or localised carrier.", "The remaining notes are on the crystal's structure and ground state.", "Without spin–orbit coupling, the gap in r²SCAN+rVV10 of a halide of Tl or Pb is typically about 10% too narrow.", "With spin–orbit coupling a gap in r²SCAN+rVV10 is usually too narrow, so it needn't be nearer the real one than the gap without."], "caution": "Some of these results are doubtful; see the notes after them.", "structure": {"cell": {"a": 16.777, "b": 5.072, "c": 12.377, "beta": 119.38}, "sites": [["Rb", "2a", 0, 0, 0], ["Rb", "4i", 0.2038, 0, 0.7958], ["Tl", "4i", 0.4021, 0, 0.5961], ["I", "2c", 0, 0, 0.5], ["I", "4i", 0.1962, 0, 0.3111], ["I", "4i", 0.402, 0, 0.1075]], "relaxed_in": "r²SCAN+rVV10", "starting_structure": "a calculated one from the Alexandria database"}, "values": {"host_band_gap_eV": 3.81, "stable_charges": [0, -1], "further_charges_may_be_stable": true, "transition_levels": [{"charges": "0/-1", "above_valence_band_eV": 0.85, "below_conduction_band_eV": 2.95, "kind": "hole localised at the defect"}], "formation_energy_with_fermi_level_at_valence_band_top_eV": {"0": 1.49, "-1": 2.35}, "formation_energy_with_fermi_level_in_mid_gap_eV": 0.44, "growth_for_these_energies": {"favours_the_defect": "most", "chemical_potentials_from_elements_at_0_K_eV": {"Rb": -2.36}, "in_equilibrium_with": ["the phases into which the crystal would decompose, in its place", "I₂ gas at 1000 K and 1 bar", "solid RbI from the Materials Project"]}, "opposite_growth": {"chemical_potentials_from_elements_at_0_K_eV": {"Rb": -1.97}, "in_equilibrium_with": ["the phases into which the crystal would decompose, in its place", "elemental Tl", "solid RbI from the Materials Project", "solid TlI from the Materials Project"], "adds_to_formation_energy_eV": 0.39}, "unpaired_electrons": {"0": 1, "-1": 0}}, "ground_state": {"method": "r²SCAN+rVV10", "program": "our DFT code", "energy_above_hull_meV_per_atom": 13, "magnetic_order": "none"}, "notes_on_the_results": {"notes": ["Charges from +1 to −1 were calculated, in a supercell of 50 atoms whose images lie 12.4 Å apart. There, at one mean-value k-point, away from Γ, VASP relaxed ten defect structures with PBEsol, and then, with r²SCAN+rVV10, the best at each charge that the defect held. A relaxation stops, often at its first step in the second functional, once it is predicted to gain under 4 meV more in the first or 8 meV in the second, and that gain is counted. One that runs out of steps may have up to 50 meV left. The size correction (after Kumagai and Oba) uses a static permittivity of 6.9 to 8.9 by axis. Of two sites it is on the one that is lowest at a charge of −1, by 0.02 eV in PBEsol. Its other charges were started only there, and on another site its levels may differ.", "Aligned by the mean electrostatic potential, HSE06's valence-band top lies 0.22 eV below r²SCAN+rVV10's, and its conduction-band bottom 0.19 eV above r²SCAN+rVV10's, whose gap is 3.40 eV with the supercell's settings. These values leave out spin–orbit coupling, which narrows the ground state's gap by 0.44 eV. Unless it is said below, a deep level stays put while those edges move, so its depth changes by that edge's shift.", "At the level (0/−1) the hole is localised on and around one Tl (one with 6 I neighbours). Its energy is taken from the orbital that it empties, in the distorted cell with that orbital filled, since r²SCAN would spread it out, and moves with the valence-band top from r²SCAN to HSE06. In our tests holes that spread this far over their neighbours came out 0.2 to 0.3 eV too deep in a cell of the usual size. It isn't known whether the defect can turn positive, since no starting structure put a second hole into the first one's distortion.", "At a charge of −1, its 6 nearest I (at first 3.58 to 3.65 Å away) move by up to 0.2 Å outwards. At a charge of 0 the defect has the localised hole. 35% of its orbital is on one Tl, with 47% in all on four I nearby. The Tl's 6 bonds to I, of 3.35 to 3.57 Å, shorten by between 0.18 and 0.36 Å.", "These energies put the crystal 13 meV per atom above its competing phases of other formulas, which is within the functional's error, so it is taken as level with them, which narrows the chemical potentials' range or fixes them.", "The following capture's numbers are only for information, and aren't settled, since the carrier is loosely trapped, and in GaN such a one's emission came out 0.8 eV too low. At a charge of 0 the defect can capture an electron from the conduction-band bottom, which frees 2.95 eV. The atoms then move, by 7.3 amu^½ Å in mass-weighted distance, and give 0.67 eV to phonons, so the emission peaks at 2.28 eV. Of that relaxation, 0.22 eV is the correction for the cell's size, mostly for the ions' polarisation beyond it. The motion and its forces are only those within the cell. By the forces that set off that motion, the phonons' mean energy is 10 meV, and so the Huang–Rhys factor is 67. That makes the band 0.19 eV wide at half its height in the cold, and 0.44 eV at 300 K. The two states' parabolas cross 1.9 eV up, which is the classical barrier to capture without light. Any error in HSE06's gap passes into these energies.", "These further numbers aren't settled. A state at a charge of +1 isn't counted, since this method can't put a further, loosely held hole on the same footing as the trapped first one. If it is counted, then by r²SCAN+rVV10's own states, at +1, 0 and −1, without the trapped one, (+1/0) lies 0.14 eV above the valence-band top. A carrier in a wide orbital is counted from its band edge there, and moves with it from r²SCAN to HSE06. The energy of so spread a hole depends on the cell. At its one k-point, the perfect crystal's highest filled level lies 0.02 eV below the valence-band top.", "By this method a hole also traps itself in the perfect crystal, by 0.43 eV, so no more than the rest of its depth binds it to the defect.", "I₂ is taken as no richer than at 1000 K and 1 bar, and all else is at 0 K. With the Fermi level less than 1.46 eV below the conduction-band bottom its energy is below zero, so it would form until it had pushed the Fermi level back."]}, "run_times": {"this_property": ["Our DFT code, r²SCAN single point, 2 runs (10 atoms): 10 s (20 k-points) and 22 s (108 k-points) on 4 vCPUs (Intel Xeon).", "Our DFT code, r²SCAN single point with band energies (10 atoms, 20 k-points, bands at 62 k-points): 12 s on 16 vCPUs (Intel Xeon).", "Our DFT code, r²SCAN single point with band energies, 2 runs (10 atoms): 16 s (54 k-points, bands at 4 k-points) and 44 s (20 k-points, bands at 44 k-points) on 4 vCPUs (Intel Xeon).", "Our DFT code, HSE06 single point with band energies (10 atoms, 16 k-points, bands at 4 k-points): 77 s on 16 vCPUs (AMD EPYC).", "Our DFT code, r²SCAN DFPT Γ-point phonons, permittivity and Born charges with their ground state (10 atoms, 20 k-points, further k-points of its own for the field's response): 71 s on 16 vCPUs (Intel Xeon).", "pydefect, finite-size charge corrections, 18 runs: 2 to 3 s each on 4 vCPUs, summing to 38 s.", "Its runs, timed or not, include those on the perfect crystal, and any on an element, but not those behind its hull of competing phases."]}}